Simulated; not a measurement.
{"formula": "La2UN4", "space_group": "Pbam", "property": "effective masses", "method": {"name": "r²SCAN without spin–orbit coupling or phonons, as the bare bands' conductivity masses, averaged over each edge's carriers at 300 K", "program": "The DFT code and BoltzTraP2 26.3.1", "known_error": "We have no test on f bands, whose masses depend strongly on the functional."}, "notes": ["A carrier's mass is the harmonic mean over directions.", "The distance to the next band is the least at one k-point, among the states within 0.1 eV of the edge.", "In reality an actinide's 5f bands are much changed by spin–orbit coupling and by correlation, which are left out, so the figures for any edge that is made of them are only a rough guide.", "Coordinates of k are in the reciprocal axes of the conventional cell.", "The remaining notes are on the crystal's structure and ground state.", "In our tests against measurement, r²SCAN bound U₂N₃ too strongly, by 0.12 to 0.15 eV per atom, though it had UN's formation energy right.", "The gap in r²SCAN is typically 20 to 30% too narrow, by our tests.", "With spin–orbit coupling a gap in r²SCAN is usually too narrow, so it needn't be nearer the real one than the gap without."], "caution": "Some of these results are doubtful; see the notes after them.", "structure": {"cell": {"a": 6.101, "b": 10.263, "c": 3.622}, "sites": [["La", "4g", 0.0622, 0.3235, 0], ["U", "2b", 0, 0, 0.5], ["N", "4g", 0.2204, 0.0434, 0], ["N", "4h", 0.1373, 0.8168, 0.5]], "relaxed_in": "r²SCAN", "starting_structure": "a calculated one from the Alexandria database"}, "values": {"electron_mass_mₑ": 2.9, "electron_masses_by_direction_mₑ": {"along c": 2.0, "along a": 2.2, "along b": 12}, "electron_density_of_states_mass_mₑ": 5.1, "effective_density_of_conduction_states_at_300_K_per_cm3": 2.9e+20, "conduction_bottom_at": "near k = (0.4, 0, 0)", "distance_to_the_next_conduction_band_eV": 0.0, "hole_mass_mₑ": 1.8, "hole_masses_by_direction_mₑ": {"along c": 1.3, "along a": 1.6, "along b": 4.5}, "hole_density_of_states_mass_mₑ": 3.8, "effective_density_of_valence_states_at_300_K_per_cm3": 1.9e+20, "valence_top_at": "near k = (0, 0.07, 0.43)", "distance_to_the_next_valence_band_eV": 0.0}, "ground_state": {"method": "r²SCAN", "program": "dft", "energy_above_hull_meV_per_atom": 0, "magnetic_order": "none"}, "notes_on_the_results": {"notes": ["HSE06 puts the conduction bottom near k = (0.33, 0, 0), so the electrons' masses may differ from these.", "HSE06 puts the valence top at zone-boundary point k = (0, 0.5, 0.5), so the holes' masses may differ from these."]}, "run_times": {"this_property": ["r²SCAN single point with band energies, 2 runs (14 atoms, 48 k-points): 9 s (bands at 2 k-points) and 22 s (bands at 54 k-points) on 4 vCPUs (AMD EPYC).", "r²SCAN single point with band energies, 5 runs (14 atoms, 48 k-points): from 11 s (bands at 129 k-points) to 16 s (bands at 320 k-points) on 16 vCPUs (AMD EPYC), summing to 65 s.", "BoltzTraP2, band interpolation and Boltzmann transport (14 atoms, 9 bands, 674 irreducible k-points): 20 s on 4 vCPUs (AMD EPYC).", "Together these used 21 vCPU-minutes."]}}